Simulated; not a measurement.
{"formula": "BaV6O11", "space_group": "P6_3/mmc", "property": "relaxed structure and ground state", "method": {"name": "optB88-vdW", "program": "VASP 6.6.1", "in_general": "The crystal is relaxed with density functional theory in VASP, a plane-wave PAW code, using optB88-vdW, a nonlocal van der Waals functional, with spin. DFT starts from a learned potential's guess (PET-MAD or PET-OMat) where that lies near the starting structure, and from the starting structure too where the guess goes far. A few collinear magnetic orders are tried wherever a moment survives, and the relaxation keeps the starting symmetry unless such an order lowers it. All this is at 0 K, for perfectly ordered crystals, without zero-point energy, spin–orbit coupling or a Hubbard U. VASP gives the energies, forces and stresses, and our own optimiser moves the atoms and the cell, with the stress corrected for the finite cutoff.", "caveats": ["This functional's exchange is a GGA's, which makes a magnetic insulator's gap far too narrow, or closes it. In our test rev-vdW-DF2 gave NiCl₂ 1.0 eV, where HSE06 gave 4.2.", "The ground state's runs didn't search the filling of the open d or f shell, so a state of lower energy, perhaps with a gap, may have been missed."]}, "notes": ["This functional's exchange is a GGA's, which makes a magnetic insulator's gap far too narrow, or closes it. In our test rev-vdW-DF2 gave NiCl₂ 1.0 eV, where HSE06 gave 4.2."], "structure": {"cell": {"a": 5.823, "c": 13.244}, "sites": [["Ba", "2c", "1/3", "2/3", 0.25], ["V", "2d", "1/3", "2/3", 0.75], ["V", "4e", 0, 0, 0.1465], ["V", "6g", 0.5, 0, 0], ["O", "4f", "1/3", "2/3", 0.5875], ["O", "6h", 0.8491, 0.6982, 0.25], ["O", "12k", 0.1701, 0.3402, 0.0795]], "relaxed_in": "optB88-vdW", "starting_structure": "a calculated one from the Materials Project", "before_relaxation": {"space_group": "P6_3/mmc", "cell": {"a": 5.818, "c": 13.258}, "sites": [["Ba", "2c", "1/3", "2/3", 0.25], ["V", "2d", "1/3", "2/3", 0.75], ["V", "4e", 0, 0, 0.1467], ["V", "6g", 0.5, 0, 0], ["O", "4f", "1/3", "2/3", 0.5859], ["O", "6h", 0.8505, 0.701, 0.25], ["O", "12k", 0.1703, 0.3406, 0.0788]]}}, "values": {"volume_Å3_per_atom": 10.8, "density_g_per_cm3": 5.29, "formation_energy_eV_per_atom": -2.721, "band_gap_eV": 0.0, "magnetic_order": "ferromagnetic", "net_spin_moment_μB_per_formula_unit": 10.0, "largest_atomic_spin_moment_μB": 1.31}, "notes_on_the_results": {"notes": ["Relaxed BaV₆O₁₁: space group P6_3/mmc, 36 atoms in the primitive cell, 10.80 Å³ per atom, 5.29 g/cm³", "Neighbours: Ba has 12 O (6 at 2.80 and 6 at 2.92 Å) [BaO₁₂ anticuboctahedron]. V1 has 5 O (3 at 1.84 and 2 at 2.15 Å) [VO₅ trigonal bipyramid]. V2 and V3 have 6 O at 1.93 to 2.05 Å [VO₆ octahedron, angles 80 to 101°]. O1 has 4 V (3 at 2.04 and 1 at 2.15 Å). O2 has 3 V (1 at 1.84 and 2 at 2.05 Å) and 2 Ba at 2.92 Å. O3 has 3 V (1 at 1.93 and 2 at 1.97 Å) and 1 Ba at 2.80 Å. The shortest V–V distance is 2.74 Å and Ba–V 3.36 Å.", "Formation energy: −2.721 eV per atom, from bcc Ba (space group Im-3m), bcc V (space group Im-3m) and O₂ molecules.", "Magnetism: ferromagnetic, with a net moment of 10.00 μB per formula unit (μ₀M = 0.599 T). The moments within atomic spheres, whose radii are about 0.4 of each atom's shortest bond and so grow with it, are V1 1.24, V2 1.31, V3 1.27, O3 −0.03 μB.", "This is the lowest state found from ten collinear starts. On the structure relaxed from parallel spins, rougher runs with fewer k-points give the states these energies in meV per V, by the share of pairs that are opposed: parallel, 0; none of V2–V2 at 2.74 Å, 2/3 of V3–V3 at 2.91 Å, 1/3 of V2–V3 at 3.50 Å and none of V1–V2 at 3.63 Å, +13.3; all of V2–V2 at 2.74 Å, none of V3–V3 at 2.91 Å, none of V2–V3 at 3.50 Å and half of V1–V2 at 3.63 Å, +21. With each relaxed and with the full k-points, the best other state lies 7.7 meV per V higher. The list leaves out further states, from +39 up.", "The V ions lie on a symmetry axis with their d level partly filled, and no run started from a Jahn–Teller distortion that alternates from ion to ion. So optB88-vdW could have missed a gap that needs such a distortion, or an order of the orbitals or charges.", "Band gap (optB88-vdW): none, so it is a metal. The density of states at the Fermi level, averaged over about 0.1 eV, is 0.62 per eV per atom. Its spin polarisation is 100%, in favour of the majority spin. It is a half-metal: the minority spin has a gap of 2.86 eV, with the Fermi level 2.69 eV above the gap's lower edge."]}, "run_times": {"this_calculation": ["The learned potential PET-OMat, first guess at the structure, which DFT may not use (36 atoms): 14 s on 4 vCPUs (Intel Xeon).", "VASP, optB88-vdW single point, 14 runs: from 4.0 min (36 atoms, 50 k-points, light settings) to 61 min (72 atoms, 36 k-points, spin-polarised, light settings) on 32 vCPUs, summing to 3.1 h.", "The learned potential PET-OMat, finite-difference Hessian to precondition DFT's relaxation, 3 runs (36 atoms): 11 to 17 s each on 4 vCPUs, summing to 41 s.", "VASP, optB88-vdW relaxation, 3 runs (36 atoms, 75 k-points, spin-polarised): from 45 min (4 steps) to 78 min (8 steps) on 32 vCPUs (AMD EPYC), summing to 3.0 h.", "VASP, optB88-vdW single point with band energies (36 atoms, 147 k-points, bands at 48 k-points, spin-polarised): 40 min on 32 vCPUs (AMD EPYC).", "Together these used 217 vCPU-hours."]}}